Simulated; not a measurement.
{"formula": "TbOsGa3", "space_group": "Pm-3m", "property": "orbital make-up of the electronic states", "method": {"name": "r²SCAN, with Löwdin's projections of the states", "program": "our DFT code", "known_error": "In our tests on 61 crystals, our DFT code and VASP agreed within 0.05 eV on a centre and 1 point on a share nine times in ten, but another choice of orbitals often changes a share by 10 to 60% of itself, and typically moves a centre by 0.1 eV, or by 0.3 for an early metal's d and 0.7 for a metal's p."}, "notes": ["Our DFT code projects the states on free atoms' orbitals, made orthogonal by Löwdin's method, and our own script averages over energy, so counts and shares are approximate.", "A shell's centre is the mean energy of the middle 80% of its filled states, over all its element's atoms, and its marks are the means around their 10% and 90% points. Its count includes its share of the bonds, so a formally empty shell has one too.", "Energies are from the Fermi level, and states are counted down to −12 eV, or −17 for Tb 5d, Ga 4s and Ga 4p. A shell may have gaps between its marks, so its centre is a mean and needn't be a level. Weight in a distant band can pull a mark far out, and the centre too.", "Densities of states are of both spins, and are converged to about 5%, except beside narrow peaks and in dips. Those at the Fermi level are averaged over about 0.1 eV, so beside a steep edge they take in its tail.", "The rest of the states lies in shells that aren't named, such as most elements' outer s, or in no orbital, as between the atoms. Most metals' empty p shells aren't projected on, so their neighbours' counts and shares take in part of that weight.", "The d shell of Tb is wide enough to take in part of the neighbours' states, so its weight in the filled states and at the Fermi level can be too high.", "These states are calculated without spin–orbit coupling, which would split Os 5d.", "The remaining notes are on the crystal's structure and ground state.", "Tb is calculated as trivalent, with its 4f electrons held in the core, so their moment and levels are left out. Its PAW file is pslibrary's, regenerated with an added f projector that was set by agreement with VASP.", "The ground state's values with spin–orbit coupling are our DFT code's without it, plus the changes that VASP finds in r²SCAN, since our DFT code can't add it with our PAW files that hold 4f electrons in the core."], "structure": {"cell": {"a": 6.395}, "sites": [["Tb", "3c", 0, 0.5, 0.5], ["Os", "3d", 0.5, 0, 0], ["Ga", "1b", 0.5, 0.5, 0.5], ["Ga", "8g", 0.2089, 0.2089, 0.2089]], "relaxed_in": "r²SCAN", "starting_structure": "a measured one from the Crystallography Open Database"}, "values": {"filled_shells": {"Tb 5d": {"electrons_per_atom": 2.4, "centre_eV": -2.89, "lower_mark_eV": -7.0, "upper_mark_eV": -0.6}, "Os 5d": {"electrons_per_atom": 7.1, "centre_eV": -2.31, "lower_mark_eV": -4.8, "upper_mark_eV": -0.8}, "Ga 4s": {"electrons_per_atom": 1.0, "centre_eV": -6.77, "lower_mark_eV": -9.7, "upper_mark_eV": -2.8}, "Ga 4p": {"electrons_per_atom": 2.0, "centre_eV": -3.45, "lower_mark_eV": -7.9, "upper_mark_eV": -0.8}}, "states_at_the_fermi_level_per_eV_per_atom": 0.39, "mean_states_per_eV_per_atom_in_ranges_from_the_fermi_level": {"−1.5 to 0 eV": 0.57, "−0.3 to 0 eV": 0.4, "0 to 0.3 eV": 0.3, "0 to 1.5 eV": 0.33}, "shares_at_the_fermi_level_percent": {"Os 5d": 44, "Ga 4p": 29, "Tb 5d": 15, "Ga 4s": 9, "the rest": 3}, "states_at_the_fermi_level_per_eV_per_atom_of_its_element": {"Tb 5d": 0.29, "Os 5d": 0.85, "Ga 4s": 0.059, "Ga 4p": 0.19}}, "ground_state": {"method": "r²SCAN", "program": "our DFT code", "energy_above_hull_meV_per_atom": 8, "magnetic_order_without_4f_moments": "none"}, "notes_on_the_results": {"notes": ["Within 1.5 eV of the Fermi level the density of states, per eV and atom and averaged over about 0.1 eV, is highest (1.01) at −1.20 eV. It stays above half of that from −1.98 to −0.93 eV, which reaches beyond those 1.5 eV. Within 1.5 eV of the Fermi level it is lowest (0.23) at +0.40 eV."]}, "run_times": {"this_property": ["Our DFT code, r²SCAN single point with density of states (15 atoms, 6×6×6 k-mesh, 11×11×11 k-mesh for the density of states): 17 s on 16 vCPUs (AMD EPYC)."]}}